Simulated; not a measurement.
{"formula": "Ba2Mn(PO4)2", "space_group": "P2_1/c", "property": "altermagnetism and spin splitting", "method": {"name": "r²SCAN+U (U = 1.7 eV on Mn)", "program": "dft", "known_error": "Its classing of a given order agreed with a second analysis for all 137 antiferromagnets in our tests, so it is as sure as the calculated order and structure."}, "notes": ["The remaining notes are on the crystal's structure and ground state.", "In our tests on oxides of divalent Mn or Ni, the gap in r²SCAN with a U was mostly too narrow, by up to 1.8 eV.", "r²SCAN+U can choose the wrong magnetic order, or give one to a crystal that really has none."], "structure": {"cell": {"a": 5.32, "b": 9.019, "c": 17.102, "beta": 107.84}, "sites": [["Ba", "4e", 0.0336, 0.1571, 0.2705], ["Ba", "4e", 0.1841, 0.7027, 0.9793], ["Mn", "4e", 0.4036, 0.017, 0.1364], ["P", "4e", 0.1828, 0.0951, 0.9219], ["P", "4e", 0.426, 0.1051, 0.6627], ["O", "4e", 0.1011, 0.6505, 0.6228], ["O", "4e", 0.216, 0.5604, 0.3878], ["O", "4e", 0.2281, 0.0964, 0.0142], ["O", "4e", 0.2611, 0.0339, 0.5811], ["O", "4e", 0.2797, 0.6145, 0.833], ["O", "4e", 0.313, 0.2384, 0.1692], ["O", "4e", 0.3819, 0.197, 0.8987], ["O", "4e", 0.4009, 0.0102, 0.7356]], "relaxed_in": "r²SCAN+U (U = 1.7 eV on Mn)", "starting_structure": "a measured one from the Crystallography Open Database"}, "values": {"is_altermagnet": false, "largest_spin_moment_within_a_sphere_μB": 4.23, "best_other_order_less_best_altermagnet_meV_per_magnetic_atom": -2.5}, "ground_state": {"method": "r²SCAN+U", "program": "dft", "energy_above_hull_meV_per_atom": 0, "magnetic_order": "antiferromagnetic"}, "notes_on_the_results": {"notes": ["In the calculated order, spins are parallel out to 5.08 Å, and opposed in all of the Mn–Mn pairs at 5.29 Å and in all at 5.32 Å. The real crystal's pattern can be another.", "It isn't an altermagnet, since a translation takes one spin's atoms to the other's, which makes the two spins' bands the same at every k-point. Of the orders that were searched, the best altermagnet lies 2.5 meV per Mn higher. That compares the best order of each sort on the structure and k-points of the search's rougher runs, and so leaves out what each gains by relaxing."]}}